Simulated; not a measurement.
{"material": "amorphous AlLaO₃ on Ga₂AsSb", "family": "amorphous insulators on silicon, germanium and other cubic channels", "design": {"channel": "Ga2AsSb", "host": "La", "guest": "Al", "share": 0.5, "nitrogen": 0}, "what": "one periodic stack of amorphous AlLaO₃ and Ga₂AsSb(001), with two interfaces", "formula": "Al29Ga48La29As20O99Sb20", "method": "A stack is periodic, with two abrupt interfaces on Ga₂AsSb(001), and has no native oxide, interlayer, hydrogen or fixed charge. Both of the channel's faces end in Ga. The insulator has just enough extra anions to take the electrons of the faces' cut bonds. The channel is an unstrained, ordered cell of eight atoms, and not a random alloy. The insulator was melted and quenched between the faces by the learned potential PET-MAD, with every mass set to 25 u, under restraints that keep the channel whole, its back bonds free of anions, the anions apart and the film unpolarised. Then r²SCAN relaxed it for up to about eight steps at one k-point, with the channel's inner planes held, and lined up the two sides by the potentials at their atoms. The insulator's edges are medians over 6 cells of the glass alone, which PET-MAD quenched and r²SCAN relaxed. They are from PBE0 with 1/ε∞ of exact exchange, in one snapshot of PET-MAD's zero-point and 300 K vibrations. The channel's edges are HSE06's at r²SCAN's lattice, with the valence edge raised as spin–orbit coupling raises r²SCAN's. The code is our DFT code, but for the channel's lattice and spin–orbit shift and the glass's ε∞, which are VASP's.", "check_against_measurements": {"summary": "This method failed its check, against internal photoemission from one group on 12 channels and photoemission from seven groups on silicon. Between channels, a change in the insulator's conduction edge over the channel's valence edge was 0.68 eV off (root mean square), where 0.5 was allowed and predicting no change gives 0.70. A change of insulator was 0.69 eV off for electrons, against 0.64, and 0.87 for holes, against 0.92. Without silica, both were about twice as far off as predicting no change. Against internal photoemission, the conduction edges of insulators other than silica lay 0.5 eV too low on silicon, on average, and 0.5 eV too high on germanium. Barriers for holes were 0.7 eV too high on average, and Al₂O₃'s and HfO₂'s on silicon 0.9 to 2.3 eV too high. Nine of the alloy channels weren't compared, SiGe among them. The channel's gap, which the barrier for electrons subtracts, is unchecked, as are the density, the permittivity and the bonds.", "properties": {}}, "caveats": ["The potential feels no long-range field, and it sets where the ions near the interface end up, and so the interface's dipole. Melting eight pairs again in r²SCAN moved their mean barriers by up to 0.7 eV, and the standard errors leave that out.", "A stack has a gap if r²SCAN gives it over 0.3 eV at its one k-point. The others are averaged in, and the mean is unsound if they are the majority.", "By our own rule, a cell is partly crystallised if its cations' strongest Bragg peak is over half a perfect crystal's. Glassy ones have 0.15 to 0.4 of it, and some lie between.", "The hybrid's gaps of these glasses can miss those of real films by about 2 eV either way. Silica's is 9.9 eV against a measured 8.9 (Afanas'ev and Stesmans, 2000)."], "this_stack": {"electron_barrier_ev": 2.979, "hole_barrier_ev": 2.759, "r2scan_gap_at_one_k_point_ev": 1.228}, "mean_of_all_stacks": {"electron_barrier_ev": 2.768, "hole_barrier_ev": 2.972, "percent_with_a_gap": 90.0}, "partly_crystallised": false, "strongest_bragg_peak_of_the_cations": 0.143, "mean_atom_of_the_channel_faces": {"bonds_to_insulator_anions": 1.938, "bonds_to_insulator_cations": 0.125, "bonds_along_the_face": 0.0, "share_with_under_four_bonds": 0.062}, "largest_force_left_ev_angstrom": 0.083, "quench_ps": 14.1, "structure_from_learned_potential": {"lattice_angstrom": [[11.814, 0.0, 0.0], [0.0, 11.814, 0.0], [0.0, 0.0, 33.537]], "sites_fractional": [["Ga", 0.0421, 0.0243, 0.4426], ["Ga", 0.2267, 0.2403, 0.4381], ["Ga", 0.9806, 0.4803, 0.4363], ["Ga", 0.2924, 0.803, 0.4461], ["Ga", 0.4984, 0.9927, 0.4328], ["Ga", 0.7076, 0.2153, 0.4395], ["Ga", 0.5522, 0.5213, 0.4457], ["Ga", 0.6966, 0.7741, 0.4459], ["As", 0.1172, 0.3737, 0.3961], ["Sb", 0.3683, 0.1289, 0.3936], ["As", 0.1427, 0.8849, 0.3993], ["Sb", 0.3801, 0.6237, 0.4058], ["As", 0.6298, 0.3745, 0.3967], ["Sb", 0.8765, 0.1199, 0.3994], ["As", 0.617, 0.8753, 0.39], ["Sb", 0.8672, 0.6452, 0.4031], ["Ga", 0.0039, 0.2471, 0.3521], ["Ga", 0.2418, 0.0022, 0.3503], ["Ga", 0.0123, 0.7517, 0.3552], ["Ga", 0.2442, 0.5045, 0.3548], ["Ga", 0.5108, 0.2544, 0.3524], ["Ga", 0.7441, 0.0017, 0.3514], ["Ga", 0.5006, 0.7392, 0.3522], ["Ga", 0.7487, 0.507, 0.3539], ["As", 0.125, 0.125, 0.3082], ["Sb", 0.375, 0.375, 0.3082], ["As", 0.125, 0.625, 0.3082], ["Sb", 0.375, 0.875, 0.3082], ["As", 0.625, 0.125, 0.3082], ["Sb", 0.875, 0.375, 0.3082], ["As", 0.625, 0.625, 0.3082], ["Sb", 0.875, 0.875, 0.3082], ["Ga", 0.0087, 0.0, 0.2642], ["Ga", 0.2413, 0.25, 0.2642], ["Ga", 0.0087, 0.5, 0.2642], ["Ga", 0.2413, 0.75, 0.2642], ["Ga", 0.5087, 0.0, 0.2642], ["Ga", 0.7413, 0.25, 0.2642], ["Ga", 0.5087, 0.5, 0.2642], ["Ga", 0.7413, 0.75, 0.2642], ["As", 0.125, 0.375, 0.2202], ["Sb", 0.375, 0.125, 0.2202], ["As", 0.125, 0.875, 0.2202], ["Sb", 0.375, 0.625, 0.2202], ["As", 0.625, 0.375, 0.2202], ["Sb", 0.875, 0.125, 0.2202], ["As", 0.625, 0.875, 0.2202], ["Sb", 0.875, 0.625, 0.2202], ["Ga", 0.0087, 0.25, 0.1761], ["Ga", 0.2413, 0.0, 0.1761], ["Ga", 0.0087, 0.75, 0.1761], ["Ga", 0.2413, 0.5, 0.1761], ["Ga", 0.5087, 0.25, 0.1761], ["Ga", 0.7413, 0.0, 0.1761], ["Ga", 0.5087, 0.75, 0.1761], ["Ga", 0.7413, 0.5, 0.1761], ["As", 0.125, 0.125, 0.1321], ["Sb", 0.375, 0.375, 0.1321], ["As", 0.125, 0.625, 0.1321], ["Sb", 0.375, 0.875, 0.1321], ["As", 0.625, 0.125, 0.1321], ["Sb", 0.875, 0.375, 0.1321], ["As", 0.625, 0.625, 0.1321], ["Sb", 0.875, 0.875, 0.1321], ["Ga", 0.0151, 0.9927, 0.0849], ["Ga", 0.2399, 0.25, 0.0889], ["Ga", 0.0041, 0.5095, 0.0894], ["Ga", 0.2435, 0.7463, 0.0861], ["Ga", 0.5026, 0.0076, 0.09], ["Ga", 0.7515, 0.2378, 0.0891], ["Ga", 0.512, 0.4999, 0.0887], ["Ga", 0.7421, 0.7489, 0.0878], ["As", 0.1259, 0.3865, 0.0488], ["Sb", 0.3739, 0.1317, 0.043], ["As", 0.1317, 0.8639, 0.0375], ["Sb", 0.3793, 0.6187, 0.0417], ["As", 0.6416, 0.3746, 0.0495], ["Sb", 0.881, 0.1179, 0.0394], ["As", 0.6129, 0.8745, 0.0496], ["Sb", 0.8811, 0.632, 0.0402], ["Ga", 0.9911, 0.2925, 0.0066], ["Ga", 0.2746, 0.9751, 0.9982], ["Ga", 0.0347, 0.7165, 0.9886], ["Ga", 0.231, 0.5043, 0.9997], ["Ga", 0.5332, 0.2528, 0.0073], ["Ga", 0.7075, 0.0073, 0.0063], ["Ga", 0.4882, 0.7719, 0.0012], ["Ga", 0.7708, 0.4711, 0.0031], ["La", 0.2099, 0.8643, 0.7311], ["O", 0.606, 0.9128, 0.791], ["O", 0.5951, 0.0976, 0.4562], ["La", 0.9552, 0.0747, 0.6031], ["O", 0.6441, 0.6383, 0.4657], ["O", 0.9844, 0.6524, 0.6579], ["O", 0.7834, 0.2397, 0.6795], ["Al", 0.2428, 0.6421, 0.5248], ["La", 0.3312, 0.6021, 0.6767], ["O", 0.1813, 0.2474, 0.6531], ["O", 0.9951, 0.4473, 0.5638], ["La", 0.7843, 0.0287, 0.5033], ["O", 0.6856, 0.4065, 0.6344], ["La", 0.3246, 0.2882, 0.6029], ["O", 0.9521, 0.7745, 0.8547], ["Al", 0.8266, 0.2705, 0.7288], ["O", 0.4575, 0.0998, 0.8066], ["La", 0.304, 0.236, 0.9331], ["Al", 0.7417, 0.4488, 0.8669], ["O", 0.9756, 0.9578, 0.4848], ["La", 0.199, 0.5475, 0.9016], ["Al", 0.0424, 0.791, 0.6595], ["O", 0.3791, 0.6094, 0.8909], ["Al", 0.6467, 0.3984, 0.5839], ["La", 0.7737, 0.5944, 0.5232], ["La", 0.4868, 0.8206, 0.5305], ["O", 0.8114, 0.7611, 0.7681], ["La", 0.3388, 0.1547, 0.7533], ["O", 0.5483, 0.7212, 0.9523], ["O", 0.4907, 0.3612, 0.7672], ["O", 0.5629, 0.4432, 0.4915], ["O", 0.6801, 0.8568, 0.887], ["O", 0.0614, 0.0432, 0.6525], ["Al", 0.892, 0.5669, 0.6858], ["O", 0.6422, 0.0408, 0.5564], ["O", 0.7494, 0.6095, 0.6915], ["La", 0.412, 0.8801, 0.6428], ["O", 0.4954, 0.5407, 0.7121], ["La", 0.5661, 0.3533, 0.6956], ["O", 0.1375, 0.6062, 0.9719], ["O", 0.1508, 0.1587, 0.8795], ["Al", 0.7774, 0.1918, 0.8753], ["La", 0.6415, 0.655, 0.6331], ["O", 0.4175, 0.8962, 0.8551], ["O", 0.1874, 0.2803, 0.542], ["O", 0.6906, 0.8502, 0.4932], ["O", 0.7682, 0.4113, 0.5534], ["La", 0.5171, 0.2705, 0.5012], ["La", 0.051, 0.8345, 0.533], ["O", 0.3827, 0.6438, 0.5411], ["La", 0.5426, 0.7783, 0.7395], ["O", 0.5179, 0.2945, 0.9515], ["Al", 0.5738, 0.1583, 0.9365], ["O", 0.9653, 0.2894, 0.7444], ["La", 0.7575, 0.5636, 0.7657], ["O", 0.4518, 0.6865, 0.6337], ["O", 0.3775, 0.7828, 0.7057], ["O", 0.9549, 0.4603, 0.4882], ["La", 0.0347, 0.0852, 0.9314], ["O", 0.1705, 0.4732, 0.6872], ["O", 0.6869, 0.1033, 0.9068], ["La", 0.6854, 0.0497, 0.6947], ["La", 0.5019, 0.5156, 0.9328], ["O", 0.3873, 0.879, 0.9788], ["La", 0.4896, 0.8921, 0.9169], ["O", 0.4075, 0.1286, 0.5563], ["Al", 0.7476, 0.9644, 0.9146], ["O", 0.2685, 0.0382, 0.701], ["La", 0.0855, 0.521, 0.621], ["Al", 0.1354, 0.3009, 0.8645], ["Al", 0.6513, 0.9594, 0.6017], ["O", 0.8618, 0.4604, 0.8991], ["O", 0.9938, 0.8389, 0.6119], ["O", 0.553, 0.1624, 0.7239], ["O", 0.939, 0.9472, 0.7811], ["O", 0.3779, 0.8679, 0.78], ["O", 0.4151, 0.8925, 0.4658], ["O", 0.2192, 0.3002, 0.7393], ["O", 0.9497, 0.6664, 0.5166], ["O", 0.8332, 0.4779, 0.8253], ["O", 0.8078, 0.11, 0.8335], ["Al", 0.9466, 0.8163, 0.7537], ["O", 0.588, 0.8821, 0.685], ["Al", 0.0644, 0.7097, 0.8266], ["O", 0.3079, 0.4976, 0.6103], ["O", 0.9342, 0.5409, 0.7355], ["O", 0.0612, 0.5637, 0.839], ["O", 0.6475, 0.5526, 0.8844], ["O", 0.2153, 0.0733, 0.9617], ["O", 0.2898, 0.0714, 0.6198], ["Al", 0.4724, 0.9528, 0.8089], ["O", 0.3039, 0.4402, 0.9564], ["O", 0.7259, 0.2295, 0.493], ["O", 0.7218, 0.3653, 0.7463], ["Al", 0.4583, 0.5072, 0.763], ["O", 0.1258, 0.1472, 0.4688], ["O", 0.0415, 0.3328, 0.8245], ["O", 0.0542, 0.3991, 0.8952], ["O", 0.7861, 0.1392, 0.7513], ["O", 0.3498, 0.8972, 0.5685], ["O", 0.5488, 0.6125, 0.7866], ["O", 0.0574, 0.273, 0.9576], ["O", 0.1513, 0.0473, 0.5496], ["La", 0.2202, 0.9647, 0.8466], ["O", 0.3202, 0.313, 0.4733], ["Al", 0.8521, 0.8338, 0.5961], ["O", 0.8902, 0.2249, 0.9066], ["O", 0.5651, 0.2753, 0.5768], ["La", 0.3786, 0.6866, 0.8253], ["Al", 0.9652, 0.4543, 0.8521], ["La", 0.9781, 0.1364, 0.7883], ["Al", 0.0391, 0.5415, 0.5246], ["Al", 0.2359, 0.3398, 0.6894], ["O", 0.7829, 0.7059, 0.5855], ["O", 0.6921, 0.3085, 0.8613], ["Al", 0.1948, 0.0967, 0.6596], ["O", 0.6199, 0.129, 0.9867], ["O", 0.1806, 0.0552, 0.7887], ["O", 0.8722, 0.2621, 0.6031], ["O", 0.5764, 0.8364, 0.5936], ["O", 0.7124, 0.9193, 0.9618], ["La", 0.0892, 0.4465, 0.7591], ["O", 0.1871, 0.5106, 0.5047], ["Al", 0.1034, 0.1695, 0.5223], ["O", 0.2656, 0.3606, 0.8784], ["O", 0.9151, 0.4441, 0.6565], ["O", 0.2235, 0.7612, 0.494], ["O", 0.3225, 0.5596, 0.776], ["Al", 0.9849, 0.8402, 0.8998], ["O", 0.1091, 0.9188, 0.901], ["O", 0.8769, 0.9273, 0.5552], ["O", 0.9994, 0.8453, 0.7062], ["O", 0.3798, 0.4031, 0.5451], ["O", 0.1901, 0.7739, 0.6653], ["Al", 0.8193, 0.3404, 0.6429], ["O", 0.9579, 0.7501, 0.9414], ["O", 0.5633, 0.5234, 0.5808], ["Al", 0.8998, 0.33, 0.5563], ["O", 0.6822, 0.5367, 0.9658], ["Al", 0.5423, 0.1301, 0.5803], ["O", 0.0636, 0.7448, 0.776], ["Al", 0.9409, 0.353, 0.9282], ["La", 0.6252, 0.2205, 0.79], ["La", 0.7467, 0.6805, 0.9269], ["O", 0.564, 0.0622, 0.6271], ["Al", 0.2612, 0.3826, 0.5142], ["O", 0.1989, 0.7541, 0.8443], ["Al", 0.2921, 0.0322, 0.5692], ["O", 0.7807, 0.9415, 0.6259], ["La", 0.7861, 0.8986, 0.8204], ["O", 0.3791, 0.3382, 0.6726], ["O", 0.4507, 0.0906, 0.922], ["Al", 0.4139, 0.5296, 0.5731], ["O", 0.8892, 0.9576, 0.9035], ["O", 0.8818, 0.3817, 0.9788], ["O", 0.1294, 0.6418, 0.5593], ["O", 0.9622, 0.2008, 0.5362]]}, "structure_after_r2scan": {"lattice_angstrom": [[11.814, 0.0, 0.0], [0.0, 11.814, 0.0], [0.0, 0.0, 33.537]], "sites_fractional": [["Ga", 0.0311, 0.0231, 0.4425], ["Ga", 0.221, 0.2386, 0.4394], ["Ga", 0.9784, 0.4799, 0.4342], ["Ga", 0.2817, 0.8002, 0.445], ["Ga", 0.4929, 0.9885, 0.432], ["Ga", 0.7011, 0.2139, 0.4398], ["Ga", 0.5473, 0.5175, 0.4437], ["Ga", 0.6933, 0.7701, 0.444], ["As", 0.1166, 0.3722, 0.3952], ["Sb", 0.3639, 0.1296, 0.3943], ["As", 0.1373, 0.8874, 0.3985], ["Sb", 0.3762, 0.624, 0.4051], ["As", 0.6274, 0.373, 0.3959], ["Sb", 0.8718, 0.1233, 0.3991], ["As", 0.6138, 0.8742, 0.3887], ["Sb", 0.8674, 0.6474, 0.4021], ["Ga", 0.003, 0.2462, 0.3518], ["Ga", 0.2409, 0.0023, 0.3503], ["Ga", 0.0127, 0.7526, 0.355], ["Ga", 0.2434, 0.5035, 0.3548], ["Ga", 0.5082, 0.2523, 0.3525], ["Ga", 0.7431, 0.0008, 0.3517], ["Ga", 0.4987, 0.7373, 0.3519], ["Ga", 0.7487, 0.5067, 0.3542], ["As", 0.125, 0.125, 0.3082], ["Sb", 0.375, 0.375, 0.3082], ["As", 0.125, 0.625, 0.3082], ["Sb", 0.375, 0.875, 0.3082], ["As", 0.625, 0.125, 0.3082], ["Sb", 0.875, 0.375, 0.3082], ["As", 0.625, 0.625, 0.3082], ["Sb", 0.875, 0.875, 0.3082], ["Ga", 0.0087, 0.0, 0.2642], ["Ga", 0.2413, 0.25, 0.2642], ["Ga", 0.0087, 0.5, 0.2642], ["Ga", 0.2413, 0.75, 0.2642], ["Ga", 0.5087, 0.0, 0.2642], ["Ga", 0.7413, 0.25, 0.2642], ["Ga", 0.5087, 0.5, 0.2642], ["Ga", 0.7413, 0.75, 0.2642], ["As", 0.125, 0.375, 0.2202], ["Sb", 0.375, 0.125, 0.2202], ["As", 0.125, 0.875, 0.2202], ["Sb", 0.375, 0.625, 0.2202], ["As", 0.625, 0.375, 0.2202], ["Sb", 0.875, 0.125, 0.2202], ["As", 0.625, 0.875, 0.2202], ["Sb", 0.875, 0.625, 0.2202], ["Ga", 0.0087, 0.25, 0.1761], ["Ga", 0.2413, 0.0, 0.1761], ["Ga", 0.0087, 0.75, 0.1761], ["Ga", 0.2413, 0.5, 0.1761], ["Ga", 0.5087, 0.25, 0.1761], ["Ga", 0.7413, 0.0, 0.1761], ["Ga", 0.5087, 0.75, 0.1761], ["Ga", 0.7413, 0.5, 0.1761], ["As", 0.125, 0.125, 0.1321], ["Sb", 0.375, 0.375, 0.1321], ["As", 0.125, 0.625, 0.1321], ["Sb", 0.375, 0.875, 0.1321], ["As", 0.625, 0.125, 0.1321], ["Sb", 0.875, 0.375, 0.1321], ["As", 0.625, 0.625, 0.1321], ["Sb", 0.875, 0.875, 0.1321], ["Ga", 0.0144, 0.9922, 0.0841], ["Ga", 0.2402, 0.2491, 0.0886], ["Ga", 0.0056, 0.5082, 0.089], ["Ga", 0.2418, 0.7469, 0.0858], ["Ga", 0.5035, 0.0065, 0.0897], ["Ga", 0.7508, 0.2378, 0.0888], ["Ga", 0.5119, 0.4997, 0.0884], ["Ga", 0.7424, 0.7486, 0.0875], ["As", 0.1251, 0.3836, 0.0479], ["Sb", 0.3737, 0.1294, 0.0427], ["As", 0.1299, 0.8624, 0.0365], ["Sb", 0.3768, 0.6173, 0.0418], ["As", 0.6399, 0.3737, 0.0488], ["Sb", 0.8777, 0.1159, 0.0384], ["As", 0.6104, 0.8702, 0.049], ["Sb", 0.8804, 0.6289, 0.0401], ["Ga", 0.9897, 0.2893, 0.0055], ["Ga", 0.2749, 0.9738, 0.9974], ["Ga", 0.0316, 0.7103, 0.9876], ["Ga", 0.2302, 0.5015, 0.9986], ["Ga", 0.532, 0.25, 0.0067], ["Ga", 0.7039, 0.0028, 0.0052], ["Ga", 0.4846, 0.7688, 0.9998], ["Ga", 0.7703, 0.4686, 0.0022], ["La", 0.2009, 0.8525, 0.7303], ["O", 0.5976, 0.9002, 0.7863], ["O", 0.5905, 0.0946, 0.4542], ["La", 0.942, 0.064, 0.603], ["O", 0.6429, 0.6324, 0.4619], ["O", 0.9774, 0.6448, 0.6564], ["O", 0.7694, 0.2254, 0.6787], ["Al", 0.23, 0.6359, 0.5231], ["La", 0.3187, 0.5763, 0.6778], ["O", 0.173, 0.2333, 0.6519], ["O", 0.9768, 0.44, 0.5612], ["La", 0.7684, 0.0223, 0.5038], ["O", 0.6725, 0.3937, 0.6353], ["La", 0.3141, 0.2842, 0.6016], ["O", 0.9471, 0.7673, 0.8544], ["Al", 0.8108, 0.2541, 0.7283], ["O", 0.4487, 0.0854, 0.8056], ["La", 0.3033, 0.2324, 0.9313], ["Al", 0.7368, 0.4401, 0.8658], ["O", 0.9608, 0.9515, 0.4827], ["La", 0.1941, 0.5416, 0.9003], ["Al", 0.0338, 0.785, 0.6572], ["O", 0.3756, 0.5939, 0.8882], ["Al", 0.6313, 0.3898, 0.5852], ["La", 0.7551, 0.58, 0.5236], ["La", 0.4738, 0.8142, 0.5287], ["O", 0.8098, 0.7476, 0.7687], ["La", 0.3293, 0.1436, 0.7523], ["O", 0.5423, 0.7156, 0.951], ["O", 0.4781, 0.3488, 0.766], ["O", 0.5605, 0.4427, 0.4901], ["O", 0.6796, 0.8523, 0.8852], ["O", 0.0471, 0.0328, 0.6528], ["Al", 0.8826, 0.5605, 0.6841], ["O", 0.621, 0.0256, 0.5563], ["O", 0.7405, 0.6051, 0.69], ["La", 0.3764, 0.857, 0.6384], ["O", 0.4918, 0.5311, 0.7109], ["La", 0.5544, 0.3399, 0.6949], ["O", 0.1359, 0.6024, 0.9708], ["O", 0.1468, 0.1506, 0.8777], ["Al", 0.7742, 0.1841, 0.8745], ["La", 0.6264, 0.6511, 0.6338], ["O", 0.4163, 0.8812, 0.8528], ["O", 0.1767, 0.2771, 0.5415], ["O", 0.6729, 0.849, 0.4901], ["O", 0.7511, 0.3982, 0.5535], ["La", 0.5085, 0.2729, 0.5033], ["La", 0.0338, 0.8251, 0.5311], ["O", 0.3683, 0.6404, 0.5408], ["La", 0.5294, 0.7606, 0.7363], ["O", 0.5158, 0.2907, 0.9507], ["Al", 0.5721, 0.1542, 0.9359], ["O", 0.9494, 0.2744, 0.7436], ["La", 0.7489, 0.5528, 0.7645], ["O", 0.4229, 0.6491, 0.6242], ["O", 0.3644, 0.7603, 0.7024], ["O", 0.9486, 0.4503, 0.4846], ["La", 0.0339, 0.0802, 0.9302], ["O", 0.153, 0.4597, 0.6875], ["O", 0.6849, 0.0978, 0.9065], ["La", 0.6638, 0.0346, 0.6943], ["La", 0.4991, 0.51, 0.9321], ["O", 0.3854, 0.8763, 0.9775], ["La", 0.4892, 0.8885, 0.9155], ["O", 0.3913, 0.1216, 0.5565], ["Al", 0.7449, 0.959, 0.914], ["O", 0.2565, 0.0265, 0.7004], ["La", 0.0702, 0.5102, 0.6185], ["Al", 0.1309, 0.2931, 0.8631], ["Al", 0.6294, 0.9459, 0.6026], ["O", 0.8578, 0.4522, 0.8974], ["O", 0.9782, 0.8322, 0.6106], ["O", 0.5333, 0.1498, 0.7225], ["O", 0.9304, 0.9383, 0.7788], ["O", 0.3686, 0.8561, 0.7776], ["O", 0.405, 0.8887, 0.4635], ["O", 0.205, 0.2859, 0.7383], ["O", 0.9302, 0.6558, 0.5146], ["O", 0.8268, 0.4659, 0.8236], ["O", 0.8046, 0.0993, 0.8334], ["Al", 0.9425, 0.8053, 0.7535], ["O", 0.5765, 0.8572, 0.6808], ["Al", 0.0585, 0.6997, 0.8268], ["O", 0.2775, 0.4861, 0.61], ["O", 0.9253, 0.5335, 0.7337], ["O", 0.0522, 0.5527, 0.8359], ["O", 0.6452, 0.5461, 0.8832], ["O", 0.2147, 0.0704, 0.9605], ["O", 0.2747, 0.0497, 0.6193], ["Al", 0.466, 0.9385, 0.8062], ["O", 0.3022, 0.4361, 0.9555], ["O", 0.7156, 0.2251, 0.4934], ["O", 0.7092, 0.3531, 0.7453], ["Al", 0.4516, 0.4954, 0.7618], ["O", 0.1169, 0.1449, 0.4684], ["O", 0.0356, 0.3218, 0.8232], ["O", 0.0504, 0.3918, 0.8934], ["O", 0.7647, 0.1258, 0.751], ["O", 0.3297, 0.8876, 0.5645], ["O", 0.5425, 0.5968, 0.7861], ["O", 0.0556, 0.2695, 0.9565], ["O", 0.1361, 0.0428, 0.5487], ["La", 0.2181, 0.9549, 0.846], ["O", 0.3145, 0.3109, 0.4745], ["Al", 0.8363, 0.8247, 0.595], ["O", 0.8875, 0.219, 0.9054], ["O", 0.5499, 0.2656, 0.5778], ["La", 0.3715, 0.674, 0.8239], ["Al", 0.9587, 0.4438, 0.8507], ["La", 0.9732, 0.1255, 0.7874], ["Al", 0.0246, 0.534, 0.5224], ["Al", 0.2204, 0.327, 0.6886], ["O", 0.7645, 0.6974, 0.5854], ["O", 0.6867, 0.2996, 0.8604], ["Al", 0.1825, 0.083, 0.6588], ["O", 0.6174, 0.1262, 0.9862], ["O", 0.1726, 0.0408, 0.7885], ["O", 0.8612, 0.2526, 0.6029], ["O", 0.5517, 0.8241, 0.5939], ["O", 0.6997, 0.9153, 0.9604], ["La", 0.0749, 0.4334, 0.7581], ["O", 0.1754, 0.5045, 0.503], ["Al", 0.0912, 0.1669, 0.5222], ["O", 0.2615, 0.3521, 0.8766], ["O", 0.901, 0.4357, 0.6556], ["O", 0.2083, 0.753, 0.4909], ["O", 0.3161, 0.5517, 0.7719], ["Al", 0.9811, 0.8334, 0.8994], ["O", 0.1056, 0.9116, 0.8997], ["O", 0.8614, 0.9164, 0.5538], ["O", 0.9966, 0.8302, 0.7059], ["O", 0.3698, 0.4055, 0.5471], ["O", 0.1835, 0.7785, 0.6595], ["Al", 0.807, 0.3288, 0.6431], ["O", 0.954, 0.7407, 0.9403], ["O", 0.5533, 0.5163, 0.5811], ["Al", 0.8842, 0.3198, 0.5559], ["O", 0.681, 0.5334, 0.965], ["Al", 0.5259, 0.1196, 0.5806], ["O", 0.063, 0.7418, 0.7768], ["Al", 0.9381, 0.3467, 0.9272], ["La", 0.613, 0.21, 0.79], ["La", 0.7444, 0.6749, 0.9249], ["O", 0.5487, 0.0537, 0.6276], ["Al", 0.2538, 0.3813, 0.5154], ["O", 0.1931, 0.7344, 0.8471], ["Al", 0.2762, 0.0241, 0.5678], ["O", 0.7623, 0.9295, 0.6246], ["La", 0.7768, 0.8905, 0.818], ["O", 0.364, 0.3405, 0.6725], ["O", 0.4497, 0.0868, 0.9203], ["Al", 0.3996, 0.5435, 0.5807], ["O", 0.8874, 0.9504, 0.9059], ["O", 0.8805, 0.3785, 0.9777], ["O", 0.113, 0.6362, 0.5563], ["O", 0.9488, 0.194, 0.535]]}, "definitions": "The barrier for holes is the channel's valence edge less the insulator's, and that for electrons is the insulator's conduction edge less the channel's. By our own rule, the glass's valence edge passes over one filled level for every 20 anions, which in oxides usually puts it 0.2 to 0.7 eV under the highest, and with nitrogen can put it further. Its conduction edge passes over up to as many empty levels that are spread over fewer than ten atoms.", "run_times": ["r²SCAN and HSE06 on the channel's crystal in our DFT code (8 atoms): 91 s on 16 vCPUs (AMD EPYC).", "melt, quench and vibrations of the glass with PET-MAD, 6 runs (105 atoms): 854 to 948 s each on 4 vCPUs (Intel Xeon).", "r²SCAN relaxation of the glass in our DFT code, 6 runs (105 atoms): 147 to 746 s each on 16 vCPUs (AMD EPYC, Intel Xeon).", "levels of the glass in our DFT code, once with HSE06 and twice with dielectric-dependent PBE0, 6 runs (105 atoms): 318 to 396 s each on 16 vCPUs (AMD EPYC, Intel Xeon).", "melt and quench of the insulator on the channel with PET-MAD, 10 runs (245 atoms): 863 to 1,622 s each on 16 vCPUs (AMD EPYC, Intel Xeon).", "r²SCAN relaxation of the stack in our DFT code, 10 runs (245 atoms): 279 to 621 s each on 16 vCPUs (AMD EPYC, Intel Xeon)."]}